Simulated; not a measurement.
{"fragment": "Hhfac", "formula": "C5H2O2F6", "abbreviations": {"Hhfac": "hexafluoroacetylacetone (enol), C5H2O2F6"}, "face": "Ir(100)", "about": "Part of a network of reactions for the thermal atomic layer deposition of Ir on itself. The slab was cut from the crystal at rev-vdW-DF2's lattice (a = 3.859 Å), and is 7.7 Å thick, with its lowest 60% of atoms held. In rev-vdW-DF2 its surface energy is 22% above that of the lowest face that was tried, (111). In rev-vdW-DF2's tests of this slab with Cl, CO and an adatom, a finer k-mesh than the energies' moved an energy of adsorption by up to 0.009 eV (0.5%), a wider cell (where the site was the same) by 0.02 eV (0.9%), and more held layers by 0.06 eV (3.3%), where the percentages are of those energies' mean size. This face is as it was cut. A real clean Ir(100) takes on a denser, nearly hexagonal top layer, which many adsorbates undo, and which wasn't calculated.", "method": "Plane-wave PAW DFT. rev-vdW-DF2 made the structures and vibrations, from starts that learned potentials proposed, and r²SCAN+rVV10, optB88-vdW and RPBE are single points on those structures. optB88-vdW is close kin to rev-vdW-DF2, so their agreement shows little, and RPBE has no dispersion, so it binds large fragments too weakly. A star marks what is adsorbed. Each fragment is alone in its cell on a clean face, where a film that grows is crowded and rough. Energies are electronic, with no zero-point energy unless they say so. The slab is Ir125, with its lowest 75 atoms held, in a cell of 1.86 nm² by 25 Å, with a dipole correction. Its k-mesh is 2×2 shifted for structures and 3×3 shifted for energies, which are extrapolated from a Gaussian smearing of 0.2 eV. Each energy had a search for lower electronic states. rev-vdW-DF2's also tested for a magnet, and the other methods have spin only where it found one. Free molecules and solids were relaxed in rev-vdW-DF2 too, in cells and meshes of their own, and each method has one cutoff for them and the slab. Atoms count as bonded within 1.22 times the sum of their covalent radii plus 0.1 Å, and hollows of different stacking aren't told apart. Wavenumbers are with the slab held still, so by the reduced mass the stretch of a bond to one of its atoms is too low, by up to about half where that atom is much the lighter.", "search": "The learned potential PET-MAD relaxed 112 starts, which were made by docking it at random sites. It then tried 96 changes to the lowest. Another learned potential relaxed 144 more starts. DFT relaxed 3 of the proposed structures.", "known_errors": ["Against 9 binding energies of H, O and small molecules on Ru, Rh and Ir, derived from measurements, the mean absolute error was 0.33 eV (29% of the mean size) in rev-vdW-DF2, 0.49 (43%) in r²SCAN+rVV10, 0.33 (29%) in optB88-vdW and 0.29 (25%) in RPBE. In rev-vdW-DF2, all of them were too strong. RPBE's error is mostly that of NH₃ and two alkanes, which it binds too weakly or not at all. In rev-vdW-DF2, 7 differences between them of over 0.2 eV (0.61 on average) were 25% off, and 100% had the right sign. So rev-vdW-DF2 missed our pass mark (0.2 eV and 25%, with differences under 50% off and 85% right in sign). Trends between faces are barely tested. No measured case had a halogen, a precursor or a large ligand, or was on Mo or a compound.", "A random 75 early fragments were searched again, about three times as hard and from another seed. In rev-vdW-DF2 that found a state over 0.1 eV lower (3% of a mean formation energy) in 6 of them, by at most 0.8 eV. The larger ones among them had had about 50 to 65 starts on PET-MAD, where later ones have 112."], "first_starts_that_became_something_else_on_PET-MAD": {"CF2C(O)CHC(CF3)OH* + F*": 4, "CF3C(O)CHC(CF2)OH* + F*": 3, "CF3C(O)CC(CF3)OH* + H*": 2, "CF3C(O)CHC(CF)OH* + 2 F*": 1, "others": 2}, "adsorption_energy_eV": {"reaction": "Hhfac(g) → Hhfac*", "rev-vdW-DF2": -2.43, "r²SCAN+rVV10": -3.06, "optB88-vdW": -2.43, "RPBE": -0.41, "range": "2.65 eV, 127% of their mean size (0.63 eV without RPBE)", "signs": "agree"}, "formation_energy_eV": {"reaction": "2 H2O(g) + 5 CH4(g) + 6 HF(g) → Hhfac* + 14 H2(g)", "rev-vdW-DF2": 7.32, "r²SCAN+rVV10": 7.5, "optB88-vdW": 7.11, "RPBE": 10.92, "range": "3.81 eV, 46% of their mean size (0.39 eV without RPBE)", "signs": "agree"}, "desorption": {"about": "Whole, by detailed balance with an ideal gas, assuming that every collision sticks with no barrier, on 15 sites a nm². It may react sooner. The adsorbate's atoms vibrate harmonically on a rigid slab, with imaginary modes and those under 50 cm⁻¹ raised to that, which understates the entropy of what is loosely bound.", "°C": [200, 300, 400], "rev-vdW-DF2_zero_point_change_on_adsorbing_eV": -0.03, "free_energy_of_adsorption_at_10_Pa_eV": {"rev-vdW-DF2": [-0.91, -0.59, -0.28], "r²SCAN+rVV10": [-1.55, -1.23, -0.91], "optB88-vdW": [-0.91, -0.59, -0.28]}, "log10_rate_constant_per_s": {"rev-vdW-DF2": [-6.0, -1.5, 1.6], "r²SCAN+rVV10": [-12.7, -7.1, -3.2], "optB88-vdW": [-6.0, -1.5, 1.6], "range": [6.7, 5.6, 4.8]}, "unbound_at_this_structure_or_too_weakly_bound_for_a_rate_in": ["RPBE"]}, "in_rev-vdW-DF2": {"bonded": "O to 1 Ir (×2); C to 1 Ir (×2); C to 2 Ir", "bonds_to_the_slab_Å": {"O1–Ir(s)": [2.08], "C2–Ir(s)": [2.12], "C3–Ir(s)": [2.31, 2.5], "C5–Ir(s)": [2.08], "O6–Ir(s)": [2.18]}, "own_bonds_Å": {"O1–C2": 1.39, "C2–C3": 1.47, "C3–C5": 1.47, "C5–O6": 1.44, "C5–C8": 1.53, "C8–F9": 1.35, "C8–F10": 1.35, "C8–F11": 1.36, "C2–C12": 1.53, "C12–F13": 1.35, "C12–F14": 1.35, "C12–F15": 1.36}, "bader_charge_e": -0.76, "bader_charges_e": {"O1": -0.98, "C2": 0.47, "C3": -0.11, "C5": 0.36, "O6": -1.0, "C8": 1.77, "F9": -0.64, "F10": -0.63, "F11": -0.61, "C12": 1.77, "F13": -0.64, "F14": -0.63, "F15": -0.61}, "work_function_eV": {"clean": 5.81, "with_it": 5.85}, "d_band_centre_of_the_bonded_atoms_when_clean_eV": -2.03, "largest_move_of_a_slab_atom_Å": 0.15, "wavenumbers_cm-1": "43 58 62 66 68 75 114 161 208 220 229 279 320 335 378 393 408 428 467 505 516 551 565 603 688 688 743 780 795 894 936 940 1010 1066 1084 1095 1111 1139 1163 1187 1209 1345 1473 2419 3088", "poses_and_their_eV_above_it_on_the_structures_mesh": [["O to 1 Ir (×2); C to 1 Ir (×2); C to 2 Ir", 0.0], ["O to 1 Ir; C to 1 Ir (×3)", 0.49], ["O to 2 Ir; C to 1 Ir (×3); O to 1 Ir", 0.52]], "structure_Å": "O1 0.00 0.00 2.06; C2 -0.09 -1.38 2.08; C3 1.16 -2.15 2.05; H4 1.12 -3.15 2.49; C5 2.49 -1.52 2.04; O6 2.48 -0.08 2.12; H7 1.48 0.17 2.28; C8 3.43 -2.02 3.14; F9 3.50 -3.37 3.15; F10 4.68 -1.53 3.00; F11 2.98 -1.63 4.36; C12 -1.11 -1.83 3.13; F13 -1.24 -3.18 3.18; F14 -2.33 -1.30 2.92; F15 -0.70 -1.42 4.36; Ir(s) -0.12 0.59 0.07; Ir(s) -0.14 -2.22 0.13; Ir(s) 2.70 -2.20 0.09; Ir(s) 2.71 0.59 0.05"}, "run_times": ["a search for a fragment's poses with the learned potential PET-MAD (140 atoms): 1,006 s on 16 vCPUs (Intel Xeon).", "relaxations with a learned potential, and not DFT (140 atoms): 47 s on one shared H100.", "rev-vdW-DF2 relaxation of a slab, 4 runs (125 to 140 atoms): 186 to 1,584 s each on 16 vCPUs (AMD EPYC, Intel Xeon).", "a run of the DFT code that needed more memory, 2 runs (125 to 140 atoms): 450 to 769 s each on 16 vCPUs (Intel Xeon).", "rev-vdW-DF2 single point on a slab, with a search for lower electronic states, 2 runs (125 to 140 atoms): 631 to 863 s each on 32 vCPUs (AMD EPYC, Intel Xeon).", "r²SCAN+rVV10 single point on a slab, with a search for lower electronic states, 2 runs (125 to 140 atoms): 405 to 1,775 s each on 16 vCPUs (AMD EPYC, Intel Xeon).", "optB88-vdW single point on a slab, with a search for lower electronic states, 2 runs (125 to 140 atoms): 155 to 479 s each on 16 vCPUs (AMD EPYC, Intel Xeon).", "RPBE single point on a slab, with a search for lower electronic states, 2 runs (125 to 140 atoms): 231 to 284 s each on 16 vCPUs (Intel Xeon).", "rev-vdW-DF2 single point on a slab, with a search for lower electronic states (125 atoms): 291 s on 16 vCPUs (Intel Xeon).", "rev-vdW-DF2 force constants of an adsorbate by finite differences in the DFT code, 3 runs (140 atoms): 1,547 to 1,588 s each on 16 vCPUs (AMD EPYC, Intel Xeon)."]}